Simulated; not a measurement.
{"material": "amorphous SiO₂/largely crystalline HfO₂ with an oxide layer of 50% Al and 50% Be, at 3.6×10¹⁴ cations/cm²", "family": "thinner and thicker dipole layers between amorphous silica and largely crystalline hafnia", "design": {"dopant": "Be", "codopant": "Al", "share": 50, "cations": 4}, "added_cations_1e14_per_cm2": {"Al": 1.81, "Be": 1.81}, "method": "Learned potentials made this structure. NEP89 quenched the two films, and PET-MAD relaxed them, and then, with every mass set to 25 u, melted the middle of the stack at 5000 K, held it at 3200 K for 4.5 ps, cooled it to 1400 K in 9 ps and then to 100 K, and relaxed it. r²SCAN at 500 eV (PAW, Γ point, dipole correction) then relaxed it for up to 12 steps, towards 0.12 eV/Å. Atoms tagged 0 stayed where the potentials put them, and those tagged 2 moved as one body. The undoped stacks' and crystalline oxides' values were calculated beforehand in the DFT code, with the same PAW files. A threshold shift is the vacuum step of a blank, which is the same stack with a layer of HfO₂, less this stack's. The blank's layer has as many cations as this one. What HSE06 adds to the blank is taken from a blank with eight. No cell was tested for whether bonds still join the silica to the hafnia.", "check_against_measurements": "At this dose the method failed its check. With La, Al and Y, mean shifts from the blank were 0.165 V off, where predicting no shift gives 0.166, though the three came out in the measured order. From the stack with no layer, which wasn't the check's zero, they were 0.05 V off. The measured values were interpolated or scaled from other doses, and the other elements and quantities are unchecked at this one. Measured with Al alone, in other stacks: +40 mV for each 10¹⁴/cm² (Suarez-Segovia et al., IEEE Electron Device Letters), and +0.12 V for 0.56 nm of its oxide (Zheng et al., IEEE Transactions on Electron Devices, 2022). No measured shift was compared for Be.", "limits": "There is no silicon channel, gate metal or fixed charge, and the layer was put at the interface by hand. The potentials have no explicit long-range electrostatics. PET-MAD's energies favour large dipoles more than r²SCAN's do, so it probably exaggerates differences between layers. The slab's free faces can set its gap. The melt's height is fixed by an assumed volume for each oxide, which the added thickness mostly repeats.", "note": "This is one small glass. Its step scatters from glass to glass by 0.6 to 1.2 V, depending on the layer, so only the mean of many is a prediction. A state's shares are as the DFT code divides it among the atoms, and another division would give other shares.", "zero_of_the_shifts": "The blank only adds HfO₂ to HfO₂, which should shift nothing, yet its vacuum step lies 0.21 ± 0.05 V from that of the stack with no layer, for an unknown cause. So the zero of these shifts is unsure by about that much, and those from the blank were mostly more negative than the measured ones.", "threshold_shift_of_all_cells_V": {"mean": 0.135, "standard_error": 0.071, "cells": 126, "mean_from_the_stack_with_no_layer": 0.341}, "r2SCAN": {"vacuum_step_hafnia_less_silica_eV": -2.272, "slab_gap_eV": 3.206, "highest_filled_state_shares": {"O": 0.94, "Si": 0.03, "Hf": 0.0, "Be": 0.02, "Al": 0.0}, "lowest_empty_state_shares": {"O": 0.46, "Si": 0.0, "Hf": 0.54, "Be": 0.0, "Al": 0.0}, "threshold_shift_V": 1.613, "largest_force_left_eV_per_angstrom": 0.105, "dopants": {"Al": {"effective_coordination_number": 3.86, "oxygen_bond_angstrom": 1.762, "share_of_its_oxygens_on_Si": 0.75, "share_of_its_oxygens_on_Hf": 0.5}, "Be": {"effective_coordination_number": 2.74, "oxygen_bond_angstrom": 1.526, "share_of_its_oxygens_on_Si": 0.83, "share_of_its_oxygens_on_Hf": 0.5}}, "Si_O_Si_bridges": 41, "oxygens_on_one_Si": 14, "O_O_bonds": 0}, "structure_from_the_learned_potentials": {"cell_angstrom": [10.5, 10.5, 27.0], "elements": "O O Si O O Si O O O O Si Si O Si O O Si Si Si O Si O O O Si Si O O O O Si Si O O O O Si O O O O O Si O Si Si O Si O O O O Si O O O O O O O O Si O Si Si Si O O Si O O O O O Hf O O O O O O Hf Hf Hf Hf O Hf Hf O O O O O O O Hf O Hf O O O O O O Hf O Hf Hf O O Hf O Hf O O O O O Hf Hf Hf O O Hf O O O Hf O O O Hf Hf O O Hf O O O O Hf Hf O O Be Be O O Al O O Al O", "tags": "100111001101111001110010100101000110100000010100001100010110011111110101211221212111122111112222212112211222112221221111111122221112212212112222111111111", "positions_angstrom": [[8.297, 3.741, 15.303], [4.109, 6.675, 7.383], [1.584, 4.051, 7.906], [6.232, 9.964, 12.075], [6.232, 4.612, 11.198], [1.694, 1.616, 11.262], [2.352, 7.379, 5.63], [8.678, 5.124, 7.523], [5.38, 0.674, 10.012], [8.84, 3.358, 9.622], [1.629, 8.667, 6.35], [6.199, 5.697, 12.431], [6.614, 8.399, 14.035], [1.533, 8.368, 9.651], [10.01, 1.877, 14.482], [1.655, 8.47, 7.977], [7.398, 9.168, 8.439], [10.405, 8.807, 12.257], [6.756, 0.261, 10.755], [1.891, 2.922, 12.237], [3.836, 0.393, 6.208], [2.869, 3.189, 7.438], [1.811, 5.475, 11.969], [0.127, 3.354, 7.742], [2.262, 5.465, 10.405], [7.943, 5.652, 6.159], [7.91, 9.407, 5.339], [2.741, 1.625, 9.986], [6.96, 10.434, 7.519], [2.762, 9.075, 10.365], [5.672, 6.67, 7.803], [6.789, 10.482, 5.898], [5.194, 10.15, 5.658], [1.602, 6.764, 9.789], [9.775, 10.186, 12.993], [5.534, 3.272, 6.564], [5.639, 8.57, 12.635], [0.074, 8.82, 5.862], [6.182, 8.06, 8.498], [6.534, 6.389, 6.472], [7.602, 4.289, 5.287], [2.514, 9.981, 5.956], [3.943, 3.288, 6.209], [2.772, 4.422, 14.279], [9.007, 8.393, 6.065], [9.355, 0.438, 14.36], [3.984, 0.674, 7.814], [2.973, 6.073, 6.377], [8.116, 2.613, 7.19], [3.692, 1.853, 5.454], [0.1, 1.712, 10.796], [1.677, 4.244, 9.522], [9.042, 3.619, 8.038], [3.614, 4.779, 5.555], [7.008, 1.477, 5.254], [3.866, 5.336, 10.357], [8.846, 6.849, 5.512], [9.055, 3.318, 12.298], [7.506, 5.782, 13.389], [8.65, 8.45, 7.663], [5.913, 5.393, 8.771], [4.192, 1.504, 9.257], [7.818, 1.432, 11.073], [9.119, 2.443, 10.954], [1.721, 4.275, 13.026], [5.205, 4.521, 9.931], [5.974, 7.23, 11.812], [4.851, 3.034, 9.372], [7.038, 2.917, 6.024], [7.648, 9.684, 9.917], [1.665, 5.462, 7.128], [2.14, 0.411, 12.187], [0.55, 5.839, 21.74], [7.424, 2.237, 17.232], [1.473, 3.252, 17.93], [8.19, 7.58, 19.731], [5.47, 0.585, 19.926], [0.166, 8.794, 10.613], [8.235, 2.328, 21.685], [4.089, 9.417, 18.158], [0.545, 2.339, 21.745], [3.406, 7.636, 17.418], [0.12, 8.216, 16.591], [8.695, 4.045, 17.349], [1.559, 5.497, 15.665], [0.543, 9.342, 21.746], [6.943, 4.079, 21.313], [7.477, 7.095, 17.587], [9.716, 9.284, 18.14], [7.676, 0.664, 14.646], [4.926, 5.33, 13.305], [2.818, 4.299, 16.903], [8.191, 4.077, 19.727], [8.235, 9.325, 21.691], [5.47, 4.085, 19.923], [1.692, 7.59, 21.317], [0.22, 0.587, 19.929], [8.737, 0.447, 17.532], [2.94, 7.596, 19.73], [1.905, 1.567, 17.112], [1.463, 8.623, 12.813], [8.19, 0.576, 19.733], [5.47, 7.588, 19.925], [5.312, 0.945, 15.974], [2.601, 8.419, 14.492], [0.218, 7.589, 19.93], [4.355, 2.335, 20.212], [6.941, 7.58, 21.316], [4.036, 9.45, 15.624], [3.269, 6.808, 15.507], [1.69, 0.589, 21.32], [8.24, 5.824, 21.686], [9.606, 2.334, 20.214], [4.364, 2.352, 18.072], [5.794, 2.333, 21.74], [2.986, 9.341, 21.69], [5.192, 3.719, 15.459], [9.805, 2.363, 18.108], [4.861, 4.196, 17.404], [6.047, 9.436, 15.72], [6.728, 2.307, 15.423], [7.231, 9.734, 17.301], [0.777, 7.244, 14.929], [3.602, 0.564, 17.143], [2.941, 4.088, 19.727], [2.991, 5.84, 21.681], [2.988, 2.343, 21.688], [9.608, 5.834, 20.214], [6.811, 5.135, 17.41], [5.724, 7.71, 16.772], [1.445, 6.828, 17.39], [9.604, 9.336, 20.217], [6.939, 0.58, 21.317], [8.523, 7.434, 15.852], [5.797, 5.833, 21.737], [4.358, 5.836, 20.208], [4.287, 5.956, 18.149], [0.22, 4.084, 19.929], [9.177, 5.91, 18.07], [1.837, 9.199, 16.359], [1.695, 4.087, 21.315], [4.353, 9.337, 20.215], [5.793, 9.333, 21.743], [2.941, 0.594, 19.733], [2.573, 9.5, 11.819], [4.331, 4.521, 14.344], [0.24, 4.283, 16.736], [0.403, 4.535, 14.005], [8.153, 7.27, 14.006], [9.696, 10.131, 15.775], [4.061, 8.735, 13.017], [9.49, 3.458, 13.952], [9.371, 7.734, 12.863]]}, "structure_after_r2SCAN": {"cell_angstrom": [10.5, 10.5, 27.0], "elements": "O O Si O O Si O O O O Si Si O Si O O Si Si Si O Si O O O Si Si O O O O Si Si O O O O Si O O O O O Si O Si Si O Si O O O O Si O O O O O O O O Si O Si Si Si O O Si O O O O O Hf O O O O O O Hf Hf Hf Hf O Hf Hf O O O O O O O Hf O Hf O O O O O O Hf O Hf Hf O O Hf O Hf O O O O O Hf Hf Hf O O Hf O O O Hf O O O Hf Hf O O Hf O O O O Hf Hf O O Be Be O O Al O O Al O", "tags": "100111001101111001110010100101000110100000010100001100010110011111110101211221212111122111112222212112211222112221221111111122221112212212112222111111111", "positions_angstrom": [[8.591, 3.383, 15.17], [4.109, 6.675, 7.383], [1.584, 4.051, 7.906], [6.382, 9.774, 12.066], [6.478, 4.361, 11.082], [1.696, 1.592, 11.11], [2.352, 7.379, 5.63], [8.678, 5.124, 7.523], [5.402, 0.565, 10.082], [8.828, 3.306, 9.607], [1.629, 8.667, 6.35], [6.546, 5.454, 12.299], [7.028, 8.11, 13.872], [1.748, 8.326, 9.592], [10.353, 1.6, 14.268], [1.655, 8.47, 7.977], [7.398, 9.168, 8.439], [10.646, 8.555, 12.174], [6.812, 0.174, 10.773], [1.875, 2.936, 11.998], [3.836, 0.393, 6.208], [2.869, 3.189, 7.438], [1.935, 5.496, 11.942], [0.127, 3.354, 7.742], [2.465, 5.391, 10.398], [7.943, 5.652, 6.159], [7.91, 9.407, 5.339], [2.816, 1.628, 9.924], [6.96, 10.434, 7.519], [2.868, 9.234, 10.266], [5.672, 6.67, 7.803], [6.789, 10.482, 5.898], [5.194, 10.15, 5.658], [2.166, 6.784, 9.732], [9.918, 9.898, 12.83], [5.534, 3.272, 6.564], [6.012, 8.257, 12.505], [0.074, 8.82, 5.862], [6.182, 8.06, 8.498], [6.534, 6.389, 6.472], [7.602, 4.289, 5.287], [2.514, 9.981, 5.956], [3.943, 3.288, 6.209], [3.048, 4.204, 14.046], [9.007, 8.393, 6.065], [9.707, 0.155, 14.228], [3.984, 0.674, 7.814], [2.973, 6.073, 6.377], [8.116, 2.613, 7.19], [3.692, 1.853, 5.454], [0.117, 1.592, 10.615], [1.693, 4.282, 9.514], [9.042, 3.619, 8.038], [3.614, 4.779, 5.555], [7.008, 1.477, 5.254], [4.018, 5.003, 10.498], [8.846, 6.849, 5.512], [9.23, 3.175, 12.238], [7.858, 5.472, 13.246], [8.65, 8.45, 7.663], [5.913, 5.393, 8.771], [4.277, 1.427, 9.246], [7.839, 1.37, 11.113], [9.162, 2.345, 10.879], [1.888, 4.209, 12.894], [5.369, 4.362, 9.883], [6.44, 6.983, 11.623], [5.027, 2.902, 9.268], [7.038, 2.917, 6.024], [7.729, 9.658, 9.904], [1.665, 5.462, 7.128], [2.11, 0.451, 12.131], [0.889, 5.442, 21.507], [7.628, 1.941, 17.07], [1.857, 2.845, 17.705], [8.529, 7.183, 19.498], [5.809, 0.188, 19.693], [0.366, 8.559, 10.546], [8.574, 1.932, 21.453], [4.507, 9.047, 17.917], [0.884, 1.942, 21.512], [3.783, 7.259, 17.222], [0.53, 7.92, 16.425], [8.992, 3.677, 17.188], [1.859, 5.174, 15.564], [0.882, 8.945, 21.513], [7.281, 3.683, 21.08], [7.811, 6.753, 17.38], [10.032, 8.944, 17.922], [8.067, 0.326, 14.671], [5.276, 5.203, 13.22], [3.149, 3.926, 16.683], [8.529, 3.681, 19.495], [8.573, 8.928, 21.458], [5.808, 3.688, 19.69], [2.031, 7.193, 21.084], [0.559, 0.19, 19.696], [9.024, 0.088, 17.288], [3.279, 7.199, 19.497], [2.202, 1.191, 16.824], [1.729, 8.571, 12.724], [8.529, 0.18, 19.5], [5.808, 7.191, 19.692], [5.644, 0.584, 15.8], [2.996, 8.041, 14.271], [0.556, 7.193, 19.697], [4.693, 1.939, 19.979], [7.28, 7.184, 21.083], [4.366, 9.146, 15.336], [3.61, 6.441, 15.358], [2.029, 0.193, 21.087], [8.578, 5.427, 21.453], [9.944, 1.937, 19.982], [4.617, 1.968, 17.852], [6.132, 1.936, 21.507], [3.325, 8.944, 21.458], [5.474, 3.403, 15.23], [10.073, 1.934, 17.88], [5.198, 3.801, 17.194], [6.375, 9.082, 15.553], [7.0, 1.984, 15.236], [7.571, 9.284, 17.137], [1.156, 6.955, 14.762], [3.866, 0.131, 16.869], [3.28, 3.691, 19.494], [3.33, 5.443, 21.448], [3.327, 1.946, 21.456], [9.946, 5.437, 19.981], [7.129, 4.791, 17.219], [6.032, 7.327, 16.533], [1.766, 6.467, 17.226], [9.942, 8.94, 19.984], [7.278, 0.183, 21.084], [8.877, 7.1, 15.684], [6.136, 5.437, 21.504], [4.697, 5.44, 19.976], [4.618, 5.552, 17.936], [0.558, 3.688, 19.696], [9.499, 5.544, 17.864], [2.281, 8.854, 16.309], [2.034, 3.69, 21.082], [4.692, 8.94, 19.983], [6.131, 8.936, 21.511], [3.279, 0.197, 19.501], [2.497, 9.596, 11.673], [4.616, 4.312, 14.158], [0.574, 3.898, 16.611], [0.626, 4.351, 13.948], [8.51, 6.938, 13.882], [10.146, 9.821, 15.593], [4.457, 8.188, 12.918], [9.784, 3.193, 13.843], [9.744, 7.393, 12.776]]}, "run_times": ["melt and quench of 2 cells with the learned potential PET-MAD, 64 runs (153 atoms): 2,022 to 5,559 s each on 4 vCPUs (AMD EPYC, Intel Xeon).", "r²SCAN relaxation, 128 runs (153 atoms): 87 to 717 s each on 16 vCPUs (AMD EPYC, Intel Xeon).", "HSE06 single point, 4 runs (153 atoms): 352 to 826 s each on 16 vCPUs (AMD EPYC, Intel Xeon)."]}